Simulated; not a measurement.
{"formula": "ZrNi2", "space_group": "Fd-3m", "property": "electric field gradients and quadrupole couplings", "method": {"name": "r²SCAN", "program": "our DFT code", "known_error": "In our tests on 74 crystals, 83 quadrupole couplings of various elements lay typically 10% from the measured ones, and within 25% four times in five, though small ones can be far off."}, "notes": ["The gradients are for atoms at rest. Vzz is the tensor's principal value of largest size. A coupling is the size of eQVzz/h, for the isotope's tabulated quadrupole moment Q (Stone, IAEA, INDC(NDS)-0833, 2021).", "The gradient at Ni is less sure than the known error says. In our repeats of gradients over 0.3 × 10²¹ V/m² that passed our other checks, our DFT code's and VASP's sizes differed by over a quarter at 17 of 48 sites of Ni and 12 of 44 of Ir, against 4% of all others.", "The remaining notes are on the crystal's structure and ground state.", "A real form can lie above another if it is made at high pressure or temperature. DFT can also misrank two forms, as r²SCAN puts rutile above anatase, and hcp Co above bcc."], "structure": {"origin_choice": 2, "cell": {"a": 6.913}, "sites": [["Zr", "8a", 0.125, 0.125, 0.125], ["Ni", "16d", 0.5, 0.5, 0.5]], "relaxed_in": "r²SCAN", "starting_structure": "a calculated one from the Materials Project"}, "values": {"sites": {"Zr": {"Vzz_1e21_V_per_m2": 0.0}, "Ni": {"Vzz_1e21_V_per_m2": -2.06, "asymmetry": 0.0, "Vzz_axis": "along ⟨111⟩", "isotope": "61Ni", "quadrupole_coupling_size_MHz": 8.07, "highest_NQR_line_MHz": 4.03}}}, "ground_state": {"method": "r²SCAN", "program": "our DFT code", "energy_above_hull_meV_per_atom": 56, "magnetic_order": "none"}, "notes_on_the_results": {"notes": ["Among the atoms of Ni, Vzz lies along 4 different directions.", "By Löwdin's projections, Ni's d orbitals hold 8.79 electrons, and dxy + dx²−y² − (dxz + dyz)/2 − dz² is +0.02, with z along the axis of Vzz. These counts move charge from anions to cations, so they compare only between sites with like neighbours, and to about 0.03 electron. A positive imbalance makes Vzz more positive, but uneven p orbitals, which aren't counted, often outweigh it.", "The remaining notes are on the crystal's structure and ground state.", "Another structure of this formula, one from Alexandria in space group Cmcm, lies 40 meV per atom below the crystal."]}, "run_times": {"this_property": ["Our DFT code, r²SCAN single point with electric field gradients, 2 runs (6 atoms): 9 s (13×13×13 k-mesh) and 15 s (17×17×17 k-mesh) on 4 vCPUs (AMD EPYC).", "Our DFT code, r²SCAN single point (6 atoms, 10×10×10 k-mesh): 10 s on 4 vCPUs (AMD EPYC).", "Together these used 2.3 vCPU-minutes."]}}